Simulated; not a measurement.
{"formula": "RbK5H6", "space_group": "C2/m", "property": "orbital make-up of the electronic states", "method": {"name": "r²SCAN, with Löwdin's projections of the states", "program": "our DFT code", "known_error": "In our tests on 61 crystals, our DFT code and VASP agreed within 0.05 eV on a centre and 1 point on a share nine times in ten, but another choice of orbitals often changes a share by 10 to 60% of itself, and typically moves a centre by 0.1 eV, or by 0.3 for an early metal's d and 0.7 for a metal's p."}, "notes": ["Our DFT code projects the states on free atoms' orbitals, made orthogonal by Löwdin's method, and our own script averages over energy, so counts and shares are approximate.", "A shell's centre is the mean energy of the middle 80% of its filled states, over all its element's atoms, and its marks are the means around their 10% and 90% points. Its count includes its share of the bonds, so a formally empty shell has one too.", "Energies are from the valence-band top, and states are counted down to −12 eV, or −17 for Rb 4p and K 3p. A shell may have gaps between its marks, so its centre is a mean and needn't be a level. Weight in a distant band can pull a mark far out, and the centre too.", "The shares of the highest filled and the lowest empty state are means over any states that are degenerate with them. Those within 0.3 eV can differ, since a flatter band nearby can outweigh that state.", "These states are calculated without spin–orbit coupling, which would split Rb 4p.", "The remaining notes are on the crystal's structure and ground state.", "The gap in r²SCAN is typically 20 to 30% too narrow, by our tests."], "caution": "Some of these results are doubtful; see the notes after them.", "values": {"filled_shells": {"Rb 4p": {"electrons_per_atom": 6.0, "centre_eV": -10.27, "lower_mark_eV": -10.3, "upper_mark_eV": -10.3}, "K 3p": {"electrons_per_atom": 6.0, "centre_eV": -12.95, "lower_mark_eV": -13.1, "upper_mark_eV": -12.8}, "H 1s": {"electrons_per_atom": 1.6, "centre_eV": -0.34, "lower_mark_eV": -0.9, "upper_mark_eV": -0.1}}, "shares_within_0.3_eV_of_the_valence_band_top_percent": {"H 1s": 91, "the rest": 9}, "shares_within_0.3_eV_of_the_conduction_band_bottom_percent": {"H 1s": 2, "the rest": 98}, "shares_of_the_highest_filled_state_percent": {"H 1s": 95, "the rest": 5}, "shares_of_the_lowest_empty_state_percent": {"the rest": 100}}, "structure": {"cell": {"a": 7.004, "b": 12.133, "c": 7, "beta": 109.48}, "sites": [["Rb", "2a", 0, 0, 0], ["K", "2d", 0, 0.5, 0.5], ["K", "4g", 0, 0.3334, 0], ["K", "4h", 0, 0.1676, 0.5], ["H", "4i", 0.2569, 0, 0.7437], ["H", "8j", 0.2442, 0.3288, 0.747]], "relaxed_in": "r²SCAN", "starting_structure": "a calculated one from the Alexandria database"}, "ground_state": {"method": "r²SCAN", "program": "our DFT code", "energy_above_hull_meV_per_atom": 3, "magnetic_order": "none"}, "notes_on_the_results": {"notes": ["The highest energy at which Rb 4p holds most of the states is −10.25 eV, and the next band begins 8.35 eV above that. The highest energy at which K 3p holds most of the states is −12.80 eV, and the next band begins 2.50 eV above that.", "The rest of the states lies in shells that aren't named, such as most elements' outer s, or in no orbital, as between the atoms. At the conduction-band bottom it is so large that the named shells are a poor description. Most metals' empty p shells aren't projected on, so their neighbours' counts and shares take in part of that weight."]}, "run_times": {"this_property": ["Our DFT code, r²SCAN single point with density of states (12 atoms, 100 k-points, 900-point k-mesh for the density of states): 17 s on 16 vCPUs (AMD EPYC)."]}}